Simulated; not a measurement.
{"title": "Electromigration barriers: the Ti adatom on TiSi(001)", "crystal": {"formula": "TiSi", "structure": "FeB type", "space group": "Pnma (62)", "r²SCAN conventional cell's edges in Å, and its angles": [6.506, 3.631, 4.99, 90.0, 90.0, 90.0]}, "face": "An ideal cut, bare and relaxed, with no search for a reconstruction or segregation. It has Si and Ti outermost. Of this plane's 2 ideal cuts it's the lowest in r²SCAN, at the exact composition. Those cuts are all between whole layers. A face with only part of its top layer wasn't among them, and can be lower.", "method": "Plane-wave PAW DFT, in a periodic slab of 96 atoms, 8.6 Å thick, with its lowest layers held, about 15 Å of vacuum and a dipole correction, at the perfect crystal's lattice at 0 K, with no spin–orbit coupling or zero-point energy. The learned potential PET-MAD proposed the starting structures, and gives none of the values. Structures and vibrations are r²SCAN's, without spin, with 0.25 eV of Gaussian smearing and k-points about 0.25 Å⁻¹ apart. Energies are single points on an interpolated mesh that is twice as fine, extrapolated from 0.15 eV of smearing to none, each with a search for lower electronic and magnetic states at 0.25 Å⁻¹. PBEsol and RPBE take those structures, scaled to their own volumes of the crystal. The smooth cutoff's middle is 360 eV in r²SCAN and 360 eV in the others.", "lab_check": "This method missed its lab check. The main method differed from 11 measured barriers of a metal's own adatom, on faces of Al, Cu, Ir, Rh and W, by 22% on average (9 too high), and gave no value for 1 more. Our limit for passing is 20%. Vacancies, formation energies and compounds' faces are unchecked.", "our_tests": "In r²SCAN, on pure metals, larger slabs moved 47 defects' easiest barriers on average by 5% of their mean size (0.29 eV at most, and 8 by over 10%), their formation energies by 10% (0.22 eV, and 22), and 39 activation energies by 4% (0.28 eV, and 7). Denser k-points moved barriers and activation energies by under 1% on average, and δD's prefactor by up to twofold. Compounds' faces weren't tested so. A search can miss a lower form or route. ", "about": "As this defect travels it carries 1 Ti atom with it. A migration barrier is the highest saddle of the lowest route found on which the defect advances without end, over the lowest form that has the same atoms, which needn't lie on that route. How much it carries depends on its number too, so the activation energy adds its formation energy, with atoms taken from or given to the bulk. That is an effective energy at 300 °C, with the chemical potentials that the bulk's single defects set at the exact composition. δD is its number per area in equilibrium, with its vibrations' entropy, times its diffusion coefficient and an atom's volume, on a terrace with no steps or thermal expansion. Neither δD nor the activation energy is given where it forms for under 0.15 eV in this slab, since a face with so cheap a defect wouldn't stay as it was cut. Rates are from classical harmonic transition-state theory, with the forms in equilibrium with each other, and are poor for barriers under about 0.15 eV. All methods use r²SCAN's vibrations of all the free atoms, in which any mode under 1.0 THz counts as that, but for a saddle's unstable one. Diffusion is that of a walk on the listed hops. A hop with no prefactor of its own takes that of r²SCAN's limiting one, and a form with no vibrations of its own takes the entropy of r²SCAN's lowest. The walk's count of parallel paths can be threefold off. The temperatures stand for a working chip, an accelerated test and the hottest step in making its wiring, at zero pressure. The current's force isn't calculated here. Lengths are in Å, volumes in Å³, charges in e and moments in μB. Bader charges are rough, and are left out where the program found their basins unstable. In r²SCAN the Ti adatom on (001) rests at 0 K as Ti on Si's site and Si adatom, which is 0.20 eV lower, and its barrier counts from there.", "search": {"about": "The potential tried the extra atom's hops, alone and in exchange with a neighbour. The defect could have at most two further misplaced atoms or empty sites, within about 5 Å, and no deeper than 1.6 Å. That width left out its displaced neighbours. A second search, from another seed, went on from the first. It sought no saddle over 7 eV. r²SCAN screened the likely hops by single points, and refined the lowest routes by climbing-image elastic bands.", "on the potential": {"forms": 9, "elastic bands": 95}, "in r²SCAN": {"single points": 14, "relaxations": 4, "elastic bands": 3}}, "supercell": [[10.8941, -6.5063, 0.0], [10.8941, 6.5063, 0.0], [0.0, 0.0, 24.0]], "top layers of the clean face, in r²SCAN": {"Si": {"mean Bader charge": -1.19}, "Ti": {"mean Bader charge": 1.24}}, "forms, with energies over each method's lowest": [{"form": 1, "energy, eV": {"r²SCAN": 0.0, "PBEsol": 0.0, "RPBE": 0.0}, "in r²SCAN": {"parts": [{"part": "Ti on Si's site", "site's depth under the top": 0.9, "neighbours": {"Si": "2 at 2.61, 1 at 2.86, 1 at 3.09", "Ti": "1 at 2.70, 2 at 2.71, 1 at 2.79, 1 at 3.09, 1 at 3.15"}, "Bader charge": 0.78, "moment": 0.88}, {"part": "Si adatom", "height over the top": 0.8, "straight beneath": "Ti, 4.5 down", "neighbours": {"Si": "1 at 2.26, 1 at 2.49", "Ti": "1 at 2.76, 3 at 2.87"}, "Bader charge": -0.36}], "the parts' distances from each other, from an antisite's lattice site": [4.12], "structure": {"elements, in order": "Si18Ti18Si30Ti31", "positions": [[13.6176, -2.967, 6.5819], [2.7235, 0.2862, 7.6323], [11.8019, -0.2862, 9.0767], [6.3549, 3.5393, 6.5819], [6.3549, 0.2862, 7.6323], [15.4333, -0.2862, 9.0767], [9.9863, 3.5393, 6.5819], [9.9863, 0.2862, 7.6323], [19.0647, -0.2862, 9.0767], [13.6176, 3.5393, 6.5819], [13.6176, 0.2862, 7.6323], [0.9078, -0.2862, 9.0767], [6.3549, -2.967, 6.5819], [17.249, 0.2862, 7.6323], [4.5392, -0.2862, 9.0767], [9.9863, -2.967, 6.5819], [20.8804, 0.2862, 7.6323], [8.1706, -0.2862, 9.0767], [11.8019, -1.1445, 6.5], [11.8019, -4.3977, 7.7143], [13.6176, -2.1087, 8.9948], [15.4333, -1.1445, 6.5], [4.5392, 2.1086, 7.7143], [17.249, -2.1087, 8.9948], [19.0647, -1.1445, 6.5], [8.1706, 2.1086, 7.7143], [9.9863, 4.3976, 8.9948], [11.8019, 5.3618, 6.5], [11.8019, 2.1086, 7.7143], [13.6176, 4.3976, 8.9948], [4.5392, -1.1445, 6.5], [15.4333, 2.1086, 7.7143], [6.3549, -2.1087, 8.9948], [8.1706, -1.1445, 6.5], [8.1706, -4.3977, 7.7143], [9.9863, -2.1087, 8.9948], [11.8063, -3.5466, 10.1155], [13.6141, -2.9592, 11.5585], [2.7243, 0.2797, 12.6602], [11.7723, -3.1746, 15.1184], [15.4345, -3.5474, 10.127], [6.3635, 3.5419, 11.5753], [6.3151, 0.2874, 12.6422], [15.4998, -0.2206, 13.803], [15.4831, -3.3586, 15.3444], [8.1727, 2.9541, 10.1212], [9.9915, 3.5107, 11.5661], [9.999, 0.213, 12.759], [19.1429, -0.2942, 14.2204], [8.1367, 3.1331, 15.1841], [11.7988, 2.9518, 10.1135], [13.6118, 3.5148, 11.5708], [13.5154, 0.2331, 12.6913], [0.9356, -0.2564, 14.2362], [11.8641, 2.6766, 15.1187], [15.4243, 2.962, 10.1099], [6.3535, -2.982, 11.5414], [17.3564, 0.2838, 12.5678], [4.5048, -0.2405, 14.2346], [15.5042, 3.0126, 15.1546], [8.1739, -3.5416, 10.1056], [9.9801, -2.9744, 11.5331], [20.9062, 0.2592, 12.6543], [8.0843, -0.2829, 14.2187], [8.0644, -3.5357, 15.1852], [15.4805, -0.9431, 15.9488], [2.7237, 1.1407, 10.1972], [11.7687, -1.1567, 11.5129], [11.7971, -4.3969, 12.7003], [13.7752, -2.1051, 13.9586], [2.689, 1.5257, 15.0131], [6.3535, 1.144, 10.1923], [15.4419, -1.1512, 11.4498], [4.5344, 2.1439, 12.7494], [17.2555, -2.0664, 13.9835], [6.3362, 1.406, 15.034], [9.9798, 1.1161, 10.2318], [19.1132, -1.1722, 11.5132], [8.1634, 2.0818, 12.6973], [10.0739, 4.3022, 13.9824], [9.7551, 1.361, 15.0892], [13.6154, 1.1266, 10.2093], [11.8136, 5.3436, 11.5355], [11.7788, 2.0589, 12.6494], [13.61, 4.3015, 13.9958], [13.9159, 1.1863, 15.1378], [17.2523, 1.1569, 10.1617], [4.5257, -1.1587, 11.5368], [15.4455, 2.0867, 12.6558], [6.3314, -2.1553, 13.9345], [17.224, 1.1614, 15.0816], [9.9934, -5.3669, 10.1955], [8.1429, -1.1454, 11.527], [8.1959, -4.4098, 12.6736], [9.773, -2.193, 13.9191], [10.0348, -5.0431, 15.0176], [11.7876, -0.3652, 14.5606]]}}}, {"form": 2, "energy, eV": {"r²SCAN": 0.2, "PBEsol": 0.19, "RPBE": 0.26}, "in r²SCAN": {"parts": [{"part": "Ti adatom", "height over the top": 0.94, "straight beneath": "no atom", "neighbours": {"Ti": "1 at 2.42, 1 at 3.09", "Si": "2 at 2.68, 2 at 2.78"}, "moment": 1.46}]}}, {"form": 3, "energy, eV": {"r²SCAN": 0.42, "PBEsol": 0.49, "RPBE": 0.5}, "in r²SCAN": {"parts": [{"part": "Ti adatom", "height over the top": 1.02, "straight beneath": "Ti, 4.7 down", "neighbours": {"Si": "1 at 2.37, 1 at 2.52", "Ti": "1 at 2.93, 1 at 3.00, 1 at 3.10, 1 at 3.16"}, "moment": 1.7}]}}, {"form": 4, "energy, eV": {"r²SCAN": 1.37, "PBEsol": 1.32, "RPBE": 1.29}, "in r²SCAN": {"parts": [{"part": "Ti adatom", "height over the top": 1.39, "straight beneath": "no atom", "neighbours": {"Si": "1 at 2.53, 1 at 2.62", "Ti": "2 at 2.55"}, "moment": 1.81}]}}], "hops, with energies likewise": [{"hop": 1, "from form": 3, "to form": 2, "moves": ["Ti goes 1.82 Å"], "saddle, eV": {"r²SCAN": 0.43, "PBEsol": 0.48, "RPBE": 0.5}, "r²SCAN Vineyard prefactor from form 1, THz": 2.5}, {"hop": 2, "from form": 2, "to form": 4, "moves": ["Ti goes 2.91 Å"], "saddle, eV": {"r²SCAN": 1.28, "PBEsol": 1.32, "RPBE": 1.28}, "note": "To within 0.15 Å, its saddle is also that of this hop in another orientation, and they share its rate in the diffusion."}, {"hop": 3, "from form": 4, "to form": 2, "moves": ["Ti goes 4.67 Å"], "saddle, eV": {"r²SCAN": 2.34, "PBEsol": 2.17, "RPBE": 2.27}, "r²SCAN Vineyard prefactor from form 1, THz": 8.2}], "directions": {"along [010]": {"the hops in one period of r²SCAN's route, each in some orientation and sense": [1, 1], "limiting hop": {"r²SCAN": 1, "PBEsol": 1, "RPBE": 1}, "migration barrier, eV": {"r²SCAN": 0.43, "PBEsol": 0.48, "RPBE": 0.5, "spread": "0.06 eV, or 14% of their mean size"}, "form 1 isn't on this route, whose barrier from its own lowest form is, in eV": {"r²SCAN": 0.23, "PBEsol": 0.3, "RPBE": 0.24}, "activation energy, with its formation, eV": {"r²SCAN": 1.94, "PBEsol": 2.05, "RPBE": 1.94, "spread": "0.12 eV, or 6% of their mean size"}, "rates": {"r²SCAN unstable mode, i THz": 0.8, "r²SCAN Vineyard prefactor from form 1, in the fixed cell, THz": 2.5, "log10 of the passages over one such saddle each way, per second, over the number of defects in the lowest form": {"100 °C": {"r²SCAN": 6.6, "PBEsol": 5.9, "RPBE": 5.7, "spread": 0.9}, "300 °C": {"r²SCAN": 8.6, "PBEsol": 8.2, "RPBE": 8.0, "spread": 0.6}, "400 °C": {"r²SCAN": 9.2, "PBEsol": 8.8, "RPBE": 8.7, "spread": 0.5}}}, "log10 of the defect's own diffusion coefficient at 300 °C, in cm²/s": {"r²SCAN": -6.9, "PBEsol": -7.3, "RPBE": -7.4}, "log10 of δD, in cm³/s": {"100 °C": {"r²SCAN": -36.6, "PBEsol": -38.2, "RPBE": -36.6, "spread": 1.6}, "300 °C": {"r²SCAN": -27.4, "PBEsol": -28.5, "RPBE": -27.5, "spread": 1.1}, "400 °C": {"r²SCAN": -24.9, "PBEsol": -25.8, "RPBE": -24.9, "spread": 0.9}}, "limiting saddle, in r²SCAN": {"moving atoms": [{"element": "Ti", "off the straight line": 0.03, "neighbours": {"Si": "1 at 2.38, 1 at 2.51", "Ti": "1 at 2.81, 1 at 3.02, 1 at 3.16"}, "Bader charge": 0.72, "moment": 1.66}], "structure": {"elements, in order": "Si18Ti18Si30Ti31", "positions": [[13.6176, -2.967, 6.5819], [2.7235, 0.2862, 7.6323], [11.8019, -0.2862, 9.0767], [6.3549, 3.5393, 6.5819], [6.3549, 0.2862, 7.6323], [15.4333, -0.2862, 9.0767], [9.9863, 3.5393, 6.5819], [9.9863, 0.2862, 7.6323], [19.0647, -0.2862, 9.0767], [13.6176, 3.5393, 6.5819], [13.6176, 0.2862, 7.6323], [0.9078, -0.2862, 9.0767], [6.3549, -2.967, 6.5819], [17.249, 0.2862, 7.6323], [4.5392, -0.2862, 9.0767], [9.9863, -2.967, 6.5819], [20.8804, 0.2862, 7.6323], [8.1706, -0.2862, 9.0767], [11.8019, -1.1445, 6.5], [11.8019, -4.3977, 7.7143], [13.6176, -2.1087, 8.9948], [15.4333, -1.1445, 6.5], [4.5392, 2.1086, 7.7143], [17.249, -2.1087, 8.9948], [19.0647, -1.1445, 6.5], [8.1706, 2.1086, 7.7143], [9.9863, 4.3976, 8.9948], [11.8019, 5.3618, 6.5], [11.8019, 2.1086, 7.7143], [13.6176, 4.3976, 8.9948], [4.5392, -1.1445, 6.5], [15.4333, 2.1086, 7.7143], [6.3549, -2.1087, 8.9948], [8.1706, -1.1445, 6.5], [8.1706, -4.3977, 7.7143], [9.9863, -2.1087, 8.9948], [11.802, -3.5412, 10.1082], [13.6186, -2.9825, 11.5508], [2.7656, 0.2733, 12.6055], [11.8022, -0.2816, 14.2266], [11.7993, -3.5, 15.1372], [15.4364, -3.545, 10.1107], [6.3544, 3.5194, 11.5522], [6.3594, 0.2633, 12.6452], [15.4267, -0.2888, 14.2133], [15.4044, -3.5111, 15.1569], [8.1779, 2.9608, 10.1199], [9.9879, 3.5386, 11.5866], [9.9914, 0.2681, 12.6493], [19.0502, -0.3013, 14.2394], [8.1622, 3.071, 15.1658], [11.8022, 2.96, 10.1305], [13.6204, 3.5406, 11.585], [13.6146, 0.263, 12.6446], [0.912, -0.2363, 13.9787], [11.826, 3.0611, 15.2342], [15.4268, 2.9628, 10.1176], [6.3545, -2.9826, 11.5517], [17.2494, 0.2589, 12.6424], [4.5541, -0.284, 14.226], [15.4447, 3.0495, 15.145], [8.1662, -3.5429, 10.1103], [9.9831, -2.9818, 11.5508], [20.8379, 0.2765, 12.5936], [8.1824, -0.2859, 14.2219], [8.1918, -3.5006, 15.1585], [2.7257, 1.1467, 10.1803], [11.801, -1.1576, 11.53], [11.7993, -4.4207, 12.6554], [13.6116, -2.1723, 13.9511], [2.6672, 1.2543, 15.0706], [6.3603, 1.1418, 10.1921], [15.4312, -1.1624, 11.5278], [4.5507, 2.0946, 12.6735], [17.2208, -2.1656, 13.944], [6.3716, 1.3601, 15.0386], [9.9875, 1.1387, 10.1964], [19.038, -1.162, 11.5097], [8.1659, 2.0766, 12.6857], [10.0194, 4.4147, 13.9984], [9.9753, 1.373, 15.0383], [13.6171, 1.1397, 10.1964], [11.8031, 5.3597, 11.475], [11.8094, 2.1056, 12.7308], [13.6003, 4.4056, 13.9953], [13.6371, 1.3536, 15.0379], [17.2428, 1.142, 10.1917], [4.5641, -1.159, 11.513], [15.4394, 2.0732, 12.6744], [6.3761, -2.1599, 13.9465], [17.2471, 1.3493, 15.0347], [9.9827, -5.3559, 10.1743], [8.1733, -1.158, 11.53], [8.1531, -4.41, 12.6721], [9.9909, -2.1711, 13.9519], [10.0313, -5.2525, 15.0615], [0.6249, -1.1328, 16.1682]]}}}, "across [010]": {"the hops in one period of r²SCAN's route, each in some orientation and sense": [3, 2], "limiting hop": {"r²SCAN": 3, "PBEsol": 3, "RPBE": 3}, "migration barrier, eV": {"r²SCAN": 2.34, "PBEsol": 2.17, "RPBE": 2.27, "spread": "0.16 eV, or 7% of their mean size"}, "form 1 isn't on this route, whose barrier from its own lowest form is, in eV": {"r²SCAN": 2.14, "PBEsol": 1.99, "RPBE": 2.01}, "activation energy, with its formation, eV": {"r²SCAN": 3.84, "PBEsol": 3.75, "RPBE": 3.71, "spread": "0.13 eV, or 3% of their mean size"}, "rates": {"r²SCAN unstable mode, i THz": 3.5, "r²SCAN Vineyard prefactor from form 1, in the fixed cell, THz": 8.2, "log10 of the passages over one such saddle each way, per second, over the number of defects in the lowest form": {"100 °C": {"r²SCAN": -18.6, "PBEsol": -16.5, "RPBE": -17.7, "spread": 2.1}, "300 °C": {"r²SCAN": -7.6, "PBEsol": -6.2, "RPBE": -7.0, "spread": 1.4}, "400 °C": {"r²SCAN": -4.6, "PBEsol": -3.4, "RPBE": -4.1, "spread": 1.2}}}, "log10 of the defect's own diffusion coefficient at 300 °C, in cm²/s": {"r²SCAN": -22.0, "PBEsol": -20.6, "RPBE": -21.4}, "log10 of δD, in cm³/s": {"100 °C": {"r²SCAN": -60.7, "PBEsol": -59.4, "RPBE": -58.9, "spread": 1.8}, "300 °C": {"r²SCAN": -42.6, "PBEsol": -41.7, "RPBE": -41.4, "spread": 1.2}, "400 °C": {"r²SCAN": -37.5, "PBEsol": -36.8, "RPBE": -36.6, "spread": 0.9}}, "limiting saddle, in r²SCAN": {"moving atoms": [{"element": "Ti", "off the straight line": 0.89, "neighbours": {"Ti": "1 at 1.94", "Si": "1 at 2.54, 1 at 3.19"}, "Bader charge": 0.63, "moment": 1.2}], "structure": {"elements, in order": "Si18Ti18Si30Ti31", "positions": [[13.6176, -2.967, 6.5819], [2.7235, 0.2862, 7.6323], [11.8019, -0.2862, 9.0767], [6.3549, 3.5393, 6.5819], [6.3549, 0.2862, 7.6323], [15.4333, -0.2862, 9.0767], [9.9863, 3.5393, 6.5819], [9.9863, 0.2862, 7.6323], [19.0647, -0.2862, 9.0767], [13.6176, 3.5393, 6.5819], [13.6176, 0.2862, 7.6323], [0.9078, -0.2862, 9.0767], [6.3549, -2.967, 6.5819], [17.249, 0.2862, 7.6323], [4.5392, -0.2862, 9.0767], [9.9863, -2.967, 6.5819], [20.8804, 0.2862, 7.6323], [8.1706, -0.2862, 9.0767], [11.8019, -1.1445, 6.5], [11.8019, -4.3977, 7.7143], [13.6176, -2.1087, 8.9948], [15.4333, -1.1445, 6.5], [4.5392, 2.1086, 7.7143], [17.249, -2.1087, 8.9948], [19.0647, -1.1445, 6.5], [8.1706, 2.1086, 7.7143], [9.9863, 4.3976, 8.9948], [11.8019, 5.3618, 6.5], [11.8019, 2.1086, 7.7143], [13.6176, 4.3976, 8.9948], [4.5392, -1.1445, 6.5], [15.4333, 2.1086, 7.7143], [6.3549, -2.1087, 8.9948], [8.1706, -1.1445, 6.5], [8.1706, -4.3977, 7.7143], [9.9863, -2.1087, 8.9948], [11.8024, -3.5421, 10.1135], [13.6161, -2.9827, 11.5608], [2.719, 0.2314, 12.5927], [11.8003, -0.2557, 14.2188], [11.7701, -3.3931, 15.1904], [15.4334, -3.5391, 10.118], [6.3516, 3.5359, 11.5613], [6.3571, 0.2741, 12.6277], [15.4296, -0.2517, 14.2197], [15.4379, -3.4069, 15.2372], [8.1681, 2.9663, 10.1124], [9.9798, 3.5288, 11.551], [9.9874, 0.2863, 12.6336], [19.0551, -0.2619, 14.2142], [8.164, 3.0424, 15.1433], [11.8, 2.9621, 10.1103], [13.6189, 3.5308, 11.5444], [13.6157, 0.2875, 12.6344], [0.8836, -0.3053, 14.2881], [11.7992, 3.0665, 15.1464], [15.4343, 2.9603, 10.1083], [6.3615, -2.9817, 11.5432], [17.2475, 0.2779, 12.6406], [4.5801, -0.3323, 14.1955], [15.4433, 3.0671, 15.1384], [8.1727, -3.5446, 10.1086], [9.9855, -2.9729, 11.5483], [20.8866, 0.2655, 12.6552], [8.1723, -0.2517, 14.2075], [8.1766, -3.4525, 15.1496], [2.7248, 1.1489, 10.1772], [11.8028, -1.1503, 11.5316], [11.7762, -4.4099, 12.6785], [13.6186, -2.1066, 13.9282], [6.3559, 1.1502, 10.1855], [15.4267, -1.1525, 11.5377], [4.5536, 2.0997, 12.7126], [17.2392, -2.1353, 13.965], [6.3311, 1.3602, 15.0385], [9.9842, 1.1479, 10.1841], [19.0608, -1.1531, 11.5304], [8.1652, 2.097, 12.6765], [9.9744, 4.3655, 13.9444], [9.9868, 1.3764, 15.0327], [13.617, 1.146, 10.1843], [11.7855, 5.3372, 11.5183], [11.8011, 2.1042, 12.6765], [13.6207, 4.3645, 13.931], [13.6196, 1.3853, 15.0282], [17.2513, 1.1434, 10.1875], [4.5522, -1.1625, 11.513], [15.4369, 2.1007, 12.674], [6.387, -2.1478, 13.926], [17.2505, 1.3766, 15.0358], [9.9862, -5.3629, 10.1959], [8.1745, -1.1527, 11.5291], [8.1774, -4.4143, 12.6814], [9.9711, -2.1209, 13.9291], [9.9978, -5.141, 15.0638], [2.7429, 1.3844, 14.8154], [2.1846, 1.5071, 16.6674]]}}}}, "for reference, copper's adatom on (111), calculated alike": {"migration barrier, eV": {"r²SCAN": 0.05, "PBEsol": 0.05, "RPBE": 0.05}, "activation energy, with its formation, eV": {"r²SCAN": 0.94, "PBEsol": 0.99, "RPBE": 0.75}}, "doubts": ["Some of these results are doubtful; see the notes after them."], "notes_on_the_results": {"doubts": ["Some of its structures, but not all, have moments on the slab's held underside, and their magnetism lowers them by up to 0.39 eV in r²SCAN. So that much of its energies' differences may not be the defect's own.", "The search found other magnetic states, lower by up to 0.39 eV in r²SCAN, 0.10 eV in PBEsol and 0.16 eV in RPBE. Their energies are used, but their structures weren't relaxed again. r²SCAN tends to overstate metals' magnetism.", "In r²SCAN the Si adatom on (001) forms for under 0.15 eV, so in equilibrium this face wouldn't stay as it was cut."]}, "run_times": ["r²SCAN relaxation of the crystal, and its stresses in each functional, in the DFT code (8 atoms): 76 s on 16 vCPUs (AMD EPYC).", "r²SCAN relaxation of the clean face in the DFT code (16 atoms): 11 s on 16 vCPUs (AMD EPYC).", "r²SCAN relaxation, 5 runs (96 to 97 atoms): 9 to 18 s each on one H100.", "r²SCAN single point, with a search for lower electronic states, in the DFT code, 8 runs (96 to 97 atoms): 30 to 75 s each on one H100.", "PBEsol single point, with a search for lower electronic states, in the DFT code, 8 runs (96 to 97 atoms): 19 to 36 s each on one H100.", "RPBE single point, with a search for lower electronic states, in the DFT code, 8 runs (96 to 97 atoms): 17 to 31 s each on one H100.", "r²SCAN vibrations in the DFT code (96 atoms): 51 s on one H100.", "search for forms and paths on a learned potential, 2 runs (97 atoms): 680 to 976 s each on 16 vCPUs (AMD EPYC).", "r²SCAN single points on proposed structures in the DFT code, 4 runs (97 atoms): 11 to 24 s each on one H100.", "r²SCAN climbing-image elastic band in the DFT code, 3 runs (97 atoms): 417 to 1,834 s each on 16 vCPUs (AMD EPYC, Intel Xeon).", "r²SCAN vibrations, for some of the atoms, in the DFT code, 12 runs (97 atoms): 81 to 115 s each on one H100."]}